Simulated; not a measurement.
{"formula": "Li2SrNbF8", "space_group": "I-4", "property": "effective masses", "method": {"name": "r²SCAN without spin–orbit coupling or phonons, as the bare bands' conductivity masses, averaged over each edge's carriers at 300 K", "program": "The DFT code and BoltzTraP2 26.3.1"}, "notes": ["A carrier's mass is the harmonic mean over directions.", "The distance to the next band is the least at one k-point, among the states within 0.1 eV of the edge.", "A density-of-states mass is that of one band with both spins which would hold as many carriers.", "The moments are held in their order, which a real crystal may have lost at 300 K. Another order, even of nearly the same energy, can halve or double a heavy mass.", "Values are capped at 50 mₑ. A heavier mass is only rough, and the interpolation's noise can make it far too light.", "Coordinates of k are in the reciprocal axes of the conventional cell.", "The remaining notes are on the crystal's structure and ground state.", "r²SCAN can choose the wrong magnetic order, or give one to a crystal that really has none."], "caution": "Some of these results are doubtful; see the notes after them.", "values": {"electron_mass_mₑ": 8.7, "electron_masses_by_direction_mₑ": {"in the ab plane": 5.8, "along c": "over 50"}, "electron_density_of_states_mass_mₑ": 7.2, "effective_density_of_conduction_states_at_300_K_per_cm3": 4.8e+20, "conduction_bottom_at": "zone-boundary point k = (0.5, 0.5, 0)", "distance_to_the_next_conduction_band_of_its_spin_eV": 0.8, "distance_to_the_conduction_bottom_of_the_other_spin_eV": 0.59, "hole_mass_mₑ": "over 50", "hole_masses_by_direction_mₑ": {"in the ab plane": "over 50", "along c": "over 50"}, "hole_density_of_states_mass_mₑ": 25, "effective_density_of_valence_states_at_300_K_per_cm3": 3.1e+21, "valence_top_at": "Γ", "distance_to_the_next_valence_band_of_its_spin_eV": "over 3", "distance_to_the_valence_top_of_the_other_spin_eV": "over 3"}, "structure": {"cell": {"a": 5.17, "c": 10.755}, "sites": [["Li", "2a", 0, 0, 0], ["Li", "2c", 0, 0.5, 0.25], ["Sr", "2b", 0, 0, 0.5], ["Nb", "2d", 0, 0.5, 0.75], ["F", "8g", 0.1261, 0.2906, 0.9064], ["F", "8g", 0.1864, 0.785, 0.3161]], "relaxed_in": "r²SCAN", "starting_structure": "a calculated one from the Open Quantum Materials Database"}, "ground_state": {"method": "r²SCAN", "program": "dft", "energy_above_hull_meV_per_atom": 6, "magnetic_order": "ferromagnetic", "kind_of_order_is_decided_in_this_method": false}, "notes_on_the_results": {"notes": ["Electrons, whose edge lies at the zone-boundary point k = (0.5, 0.5, 0): 5.80 mₑ in the ab plane and 1100 along c, with a harmonic mean of 8.68. Their density-of-states mass, that of one band with both spins which would hold as many carriers as all their valleys do, is 7.18 mₑ. At the edge's own wavevector, the next band of its spin lies 0.88 eV higher. Among the states within 0.1 eV of the edge, that vertical distance falls to about 0.80 eV. The other spin's edge lies about 0.59 eV higher.", "Holes, whose edge lies at Γ: 330 mₑ in the ab plane and 310 along c, with a harmonic mean of 330. Their density-of-states mass, that of one band with both spins which would hold as many carriers as all their valleys do, is 24.7 mₑ. At the edge's own wavevector, the next band of its spin lies 4.69 eV lower. Among the states within 0.1 eV of the edge, that vertical distance falls to about 4.62 eV. The other spin's edge lies about 4.62 eV lower.", "The gap of these bands, 1.67 eV, is well under HSE06's, 3.26, so their edges may be other states than the real ones, or have other shapes.", "The remaining notes are on the crystal's structure and ground state.", "The magnetic order is undecided, since the lowest states are too close to rank with confidence.", "The gap depends on the order: in r²SCAN and on the same k-points, another state, with opposed spins and no net moment, has a gap that is 0.09 eV wider.", "Without a U, the gap in r²SCAN of a compound with moments on an open d shell can be several times too narrow."], "on_the_method": {"known_error": "We have no test on magnets or on bands as narrow as its electrons' and holes', whose masses depend strongly on the functional, and whose real carriers often hop as small polarons."}}, "run_times": {"this_property": ["r²SCAN single point with band energies, 4 runs (12 atoms, 256 k-points, spin-polarised): from 19 s (bands at 67 k-points) to 23 s (bands at 320 k-points) on 16 vCPUs, summing to 84 s.", "BoltzTraP2, band interpolation and Boltzmann transport (12 atoms, 2 bands, 132 irreducible k-points): 4 s on 4 vCPUs (Intel Xeon).", "Together these used 23 vCPU-minutes."]}}